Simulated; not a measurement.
{"material": "amorphous Ga₀.₆Ba₀.₄O₁.₃ on GaN", "family": "amorphous insulators on GaN and silicon carbide", "design": {"channel": "GaN", "host": "Ga", "guest": "Ba", "share": 0.4, "nitrogen": 0}, "what": "one periodic stack of amorphous Ga₀.₆Ba₀.₄O₁.₃ and GaN(0001), with two interfaces", "formula": "Ba20Ga150H18N120O74", "method": "Quenched from the melt with the learned potential PET-MAD, and partly relaxed in r²SCAN with the channel's inner planes held. The barriers use this stack's line-up, HSE06 edges for the channel, and dielectric-dependent PBE0 edges for the vibrating glass. The channel is two mirrored halves, whose backs are capped with hydrogen and face each other across a gap.", "check_against_measurements": {"summary": "Barriers for holes were compared with 18 photoemission values from three groups, mostly of simple oxides on GaN. A change of insulator within one group's values was 0.63 eV off, against 1.03 eV for predicting no change, but among the metal oxides alone it was hardly better than predicting no change. Barriers for electrons failed the same check (1.6 eV off, no better than no change), and oxynitrides, the interface's own dipole and the other properties are unchecked.", "properties": {"barrier for holes": {"bar": "missed, with an error in a change of 0.63 eV, where 0.5 was allowed and predicting no change gives 1.03", "least_change_taken_as_resolved": "0.65 eV"}}, "failed": {"barrier for electrons": "an error in a change of 1.63 eV, against a bar of 0.50 and 1.60 for predicting no change"}}, "known_limit": "Against 12 measured cases on GaN and SiC, ten of this method's conduction edges were within about 0.8 eV, as often high as low. MgO's was about 3 eV too low, and that of an oxide of Al and Ti 1.5 eV too high. So a change in the barrier for electrons between insulators was no better than predicting none.", "caveats": ["By our own rule, a cell is partly crystallised if its cations' strongest Bragg peak is over half a perfect crystal's. Glassy ones have 0.15 to 0.4 of it, and some lie between.", "The hybrid's gaps of these glasses can miss those of real films by about 2 eV either way. Silica's is 9.9 eV against a measured 8.9 (Afanas'ev and Stesmans, 2000), and MgO's barriers on GaN are 2.3 eV for holes and 0.1 for electrons, against a measured 1.2 and 2.8 (Supardan and colleagues, 2019)."], "against_photoemission": "This very pair wasn't compared. In the check's Ga₂O₃ on GaN, the insulator's conduction edge over the channel's valence edge is 0.38 eV below one group's measured value, and the barrier for holes is within 0.1 eV of one group's measured value. This design may miss by another amount.", "quench_ps": 14.1, "partly_crystallised": false, "strongest_bragg_peak_of_the_cations": 0.214, "barriers_ev": {"electrons": 1.604, "holes": 0.422}, "r2scan_gap_at_one_k_point_ev": 1.395, "largest_force_left_ev_angstrom": 0.071, "structure_from_learned_potential": {"lattice_angstrom": [[9.567, 5.524, 0.0], [-9.567, 5.524, 0.0], [0.0, 0.0, 50.448]], "sites_fractional": [["Ga", 0.9946, 0.5004, 0.5545], ["Ga", 0.1667, 0.8384, 0.5585], ["Ga", 0.9978, 0.0024, 0.5549], ["Ga", 0.1683, 0.3373, 0.5544], ["Ga", 0.3335, 0.6658, 0.5497], ["Ga", 0.3326, 0.1689, 0.555], ["Ga", 0.5024, 0.5034, 0.5608], ["Ga", 0.6693, 0.8353, 0.5562], ["Ga", 0.4983, 0.0016, 0.558], ["Ga", 0.6641, 0.333, 0.555], ["Ga", 0.8313, 0.6689, 0.5563], ["Ga", 0.8335, 0.169, 0.5551], ["N", 0.1657, 0.6696, 0.5448], ["N", 0.3322, 0.0003, 0.5435], ["N", 0.1661, 0.1688, 0.543], ["N", 0.3379, 0.5022, 0.5428], ["N", 0.4999, 0.8358, 0.5442], ["N", 0.4987, 0.3368, 0.5439], ["N", 0.6643, 0.6669, 0.5438], ["N", 0.8333, 0.0033, 0.5426], ["N", 0.6655, 0.1659, 0.5435], ["N", 0.83, 0.5009, 0.5427], ["N", 0.0002, 0.8351, 0.5439], ["N", 0.9993, 0.3363, 0.5425], ["Ga", 0.1652, 0.6677, 0.5044], ["Ga", 0.3332, 0.9998, 0.5051], ["Ga", 0.1667, 0.1664, 0.5043], ["Ga", 0.3351, 0.4989, 0.5041], ["Ga", 0.5023, 0.8359, 0.5045], ["Ga", 0.4998, 0.3346, 0.5051], ["Ga", 0.6657, 0.6658, 0.5054], ["Ga", 0.8335, 0.0004, 0.5043], ["Ga", 0.6664, 0.1665, 0.5048], ["Ga", 0.8322, 0.5002, 0.5043], ["Ga", 0.9999, 0.8332, 0.5051], ["Ga", 0.9996, 0.3332, 0.5042], ["N", 0.0, 0.5, 0.492], ["N", 0.1667, 0.8333, 0.492], ["N", 0.0, 0.0, 0.492], ["N", 0.1667, 0.3333, 0.492], ["N", 0.3333, 0.6667, 0.492], ["N", 0.3333, 0.1667, 0.492], ["N", 0.5, 0.5, 0.492], ["N", 0.6667, 0.8333, 0.492], ["N", 0.5, 0.0, 0.492], ["N", 0.6667, 0.3333, 0.492], ["N", 0.8333, 0.6667, 0.492], ["N", 0.8333, 0.1667, 0.492], ["Ga", 0.0, 0.5, 0.4532], ["Ga", 0.1667, 0.8333, 0.4532], ["Ga", 0.0, 0.0, 0.4532], ["Ga", 0.1667, 0.3333, 0.4532], ["Ga", 0.3333, 0.6667, 0.4532], ["Ga", 0.3333, 0.1667, 0.4532], ["Ga", 0.5, 0.5, 0.4532], ["Ga", 0.6667, 0.8333, 0.4532], ["Ga", 0.5, 0.0, 0.4532], ["Ga", 0.6667, 0.3333, 0.4532], ["Ga", 0.8333, 0.6667, 0.4532], ["Ga", 0.8333, 0.1667, 0.4532], ["N", 0.1667, 0.6667, 0.4405], ["N", 0.3333, 1.0, 0.4405], ["N", 0.1667, 0.1667, 0.4405], ["N", 0.3333, 0.5, 0.4405], ["N", 0.5, 0.8333, 0.4405], ["N", 0.5, 0.3333, 0.4405], ["N", 0.6667, 0.6667, 0.4405], ["N", 0.8333, 1.0, 0.4405], ["N", 0.6667, 0.1667, 0.4405], ["N", 0.8333, 0.5, 0.4405], ["N", 0.0, 0.8333, 0.4405], ["N", 1.0, 0.3333, 0.4405], ["Ga", 0.1667, 0.6667, 0.4017], ["Ga", 0.3333, 1.0, 0.4017], ["Ga", 0.1667, 0.1667, 0.4017], ["Ga", 0.3333, 0.5, 0.4017], ["Ga", 0.5, 0.8333, 0.4017], ["Ga", 0.5, 0.3333, 0.4017], ["Ga", 0.6667, 0.6667, 0.4017], ["Ga", 0.8333, 1.0, 0.4017], ["Ga", 0.6667, 0.1667, 0.4017], ["Ga", 0.8333, 0.5, 0.4017], ["Ga", 0.0, 0.8333, 0.4017], ["Ga", 1.0, 0.3333, 0.4017], ["N", 0.0, 0.5, 0.389], ["N", 0.1667, 0.8333, 0.389], ["N", 0.0, 0.0, 0.389], ["N", 0.1667, 0.3333, 0.389], ["N", 0.3333, 0.6667, 0.389], ["N", 0.3333, 0.1667, 0.389], ["N", 0.5, 0.5, 0.389], ["N", 0.6667, 0.8333, 0.389], ["N", 0.5, 0.0, 0.389], ["N", 0.6667, 0.3333, 0.389], ["N", 0.8333, 0.6667, 0.389], ["N", 0.8333, 0.1667, 0.389], ["Ga", 0.0, 0.5, 0.3502], ["Ga", 0.1667, 0.8333, 0.3502], ["Ga", 0.0, 0.0, 0.3502], ["Ga", 0.1667, 0.3333, 0.3502], ["Ga", 0.3333, 0.6667, 0.3502], ["Ga", 0.3333, 0.1667, 0.3502], ["Ga", 0.5, 0.5, 0.3502], ["Ga", 0.6667, 0.8333, 0.3502], ["Ga", 0.5, 0.0, 0.3502], ["Ga", 0.6667, 0.3333, 0.3502], ["Ga", 0.8333, 0.6667, 0.3502], ["Ga", 0.8333, 0.1667, 0.3502], ["N", 0.1667, 0.6667, 0.3376], ["N", 0.3333, 1.0, 0.3376], ["N", 0.1667, 0.1667, 0.3376], ["N", 0.3333, 0.5, 0.3376], ["N", 0.5, 0.8333, 0.3376], ["N", 0.5, 0.3333, 0.3376], ["N", 0.6667, 0.6667, 0.3376], ["N", 0.8333, 1.0, 0.3376], ["N", 0.6667, 0.1667, 0.3376], ["N", 0.8333, 0.5, 0.3376], ["N", 0.0, 0.8333, 0.3376], ["N", 1.0, 0.3333, 0.3376], ["H", 0.3333, 1.0, 0.3173], ["H", 0.1667, 0.1667, 0.3173], ["H", 0.3333, 0.5, 0.3173], ["H", 0.5, 0.8333, 0.3173], ["H", 0.6667, 0.6667, 0.3173], ["H", 0.6667, 0.1667, 0.3173], ["H", 0.8333, 0.5, 0.3173], ["H", 0.0, 0.8333, 0.3173], ["H", 1.0, 0.3333, 0.3173], ["Ga", 0.9976, 0.4967, 0.9975], ["Ga", 0.1706, 0.828, 0.0015], ["Ga", 0.0132, 0.001, 0.9963], ["Ga", 0.1767, 0.3547, 0.0003], ["Ga", 0.3189, 0.6438, 0.0012], ["Ga", 0.3499, 0.1746, 0.0003], ["Ga", 0.5062, 0.5059, 0.0012], ["Ga", 0.6697, 0.837, 0.0014], ["Ga", 0.4969, 0.9887, 0.0005], ["Ga", 0.65, 0.3209, 0.0014], ["Ga", 0.8345, 0.6669, 0.0005], ["Ga", 0.8363, 0.1663, 0.9993], ["N", 0.1604, 0.658, 0.0137], ["N", 0.336, 0.0008, 0.0128], ["N", 0.1762, 0.1765, 0.009], ["N", 0.3445, 0.4995, 0.0162], ["N", 0.4925, 0.8208, 0.0124], ["N", 0.5023, 0.3416, 0.0153], ["N", 0.6729, 0.6726, 0.0133], ["N", 0.8437, 0.003, 0.0114], ["N", 0.665, 0.1608, 0.0121], ["N", 0.8257, 0.4927, 0.0112], ["N", 0.0037, 0.8335, 0.0121], ["N", 0.9984, 0.3325, 0.0121], ["Ga", 0.1655, 0.665, 0.0518], ["Ga", 0.3337, 0.0003, 0.0516], ["Ga", 0.168, 0.1684, 0.0501], ["Ga", 0.3349, 0.4999, 0.0532], ["Ga", 0.4985, 0.8309, 0.0514], ["Ga", 0.5002, 0.3348, 0.0529], ["Ga", 0.6672, 0.667, 0.0518], ["Ga", 0.8359, 0.0009, 0.0508], ["Ga", 0.6669, 0.166, 0.0514], ["Ga", 0.8328, 0.4992, 0.0508], ["Ga", 0.0003, 0.834, 0.0511], ["Ga", 0.9997, 0.3338, 0.051], ["N", 0.0, 0.5, 0.0642], ["N", 0.1667, 0.8333, 0.0642], ["N", 0.0, 0.0, 0.0642], ["N", 0.1667, 0.3333, 0.0642], ["N", 0.3333, 0.6667, 0.0642], ["N", 0.3333, 0.1667, 0.0642], ["N", 0.5, 0.5, 0.0642], ["N", 0.6667, 0.8333, 0.0642], ["N", 0.5, 0.0, 0.0642], ["N", 0.6667, 0.3333, 0.0642], ["N", 0.8333, 0.6667, 0.0642], ["N", 0.8333, 0.1667, 0.0642], ["Ga", 0.0, 0.5, 0.103], ["Ga", 0.1667, 0.8333, 0.103], ["Ga", 0.0, 0.0, 0.103], ["Ga", 0.1667, 0.3333, 0.103], ["Ga", 0.3333, 0.6667, 0.103], ["Ga", 0.3333, 0.1667, 0.103], ["Ga", 0.5, 0.5, 0.103], ["Ga", 0.6667, 0.8333, 0.103], ["Ga", 0.5, 0.0, 0.103], ["Ga", 0.6667, 0.3333, 0.103], ["Ga", 0.8333, 0.6667, 0.103], ["Ga", 0.8333, 0.1667, 0.103], ["N", 0.1667, 0.6667, 0.1157], ["N", 0.3333, 1.0, 0.1157], ["N", 0.1667, 0.1667, 0.1157], ["N", 0.3333, 0.5, 0.1157], ["N", 0.5, 0.8333, 0.1157], ["N", 0.5, 0.3333, 0.1157], ["N", 0.6667, 0.6667, 0.1157], ["N", 0.8333, 1.0, 0.1157], ["N", 0.6667, 0.1667, 0.1157], ["N", 0.8333, 0.5, 0.1157], ["N", 0.0, 0.8333, 0.1157], ["N", 1.0, 0.3333, 0.1157], ["Ga", 0.1667, 0.6667, 0.1544], ["Ga", 0.3333, 1.0, 0.1544], ["Ga", 0.1667, 0.1667, 0.1544], ["Ga", 0.3333, 0.5, 0.1544], ["Ga", 0.5, 0.8333, 0.1544], ["Ga", 0.5, 0.3333, 0.1544], ["Ga", 0.6667, 0.6667, 0.1544], ["Ga", 0.8333, 1.0, 0.1544], ["Ga", 0.6667, 0.1667, 0.1544], ["Ga", 0.8333, 0.5, 0.1544], ["Ga", 0.0, 0.8333, 0.1544], ["Ga", 1.0, 0.3333, 0.1544], ["N", 0.0, 0.5, 0.1671], ["N", 0.1667, 0.8333, 0.1671], ["N", 0.0, 0.0, 0.1671], ["N", 0.1667, 0.3333, 0.1671], ["N", 0.3333, 0.6667, 0.1671], ["N", 0.3333, 0.1667, 0.1671], ["N", 0.5, 0.5, 0.1671], ["N", 0.6667, 0.8333, 0.1671], ["N", 0.5, 0.0, 0.1671], ["N", 0.6667, 0.3333, 0.1671], ["N", 0.8333, 0.6667, 0.1671], ["N", 0.8333, 0.1667, 0.1671], ["Ga", 0.0, 0.5, 0.2059], ["Ga", 0.1667, 0.8333, 0.2059], ["Ga", 0.0, 0.0, 0.2059], ["Ga", 0.1667, 0.3333, 0.2059], ["Ga", 0.3333, 0.6667, 0.2059], ["Ga", 0.3333, 0.1667, 0.2059], ["Ga", 0.5, 0.5, 0.2059], ["Ga", 0.6667, 0.8333, 0.2059], ["Ga", 0.5, 0.0, 0.2059], ["Ga", 0.6667, 0.3333, 0.2059], ["Ga", 0.8333, 0.6667, 0.2059], ["Ga", 0.8333, 0.1667, 0.2059], ["N", 0.1667, 0.6667, 0.2186], ["N", 0.3333, 1.0, 0.2186], ["N", 0.1667, 0.1667, 0.2186], ["N", 0.3333, 0.5, 0.2186], ["N", 0.5, 0.8333, 0.2186], ["N", 0.5, 0.3333, 0.2186], ["N", 0.6667, 0.6667, 0.2186], ["N", 0.8333, 1.0, 0.2186], ["N", 0.6667, 0.1667, 0.2186], ["N", 0.8333, 0.5, 0.2186], ["N", 0.0, 0.8333, 0.2186], ["N", 1.0, 0.3333, 0.2186], ["H", 0.3333, 1.0, 0.2388], ["H", 0.1667, 0.1667, 0.2388], ["H", 0.3333, 0.5, 0.2388], ["H", 0.5, 0.8333, 0.2388], ["H", 0.6667, 0.6667, 0.2388], ["H", 0.6667, 0.1667, 0.2388], ["H", 0.8333, 0.5, 0.2388], ["H", 0.0, 0.8333, 0.2388], ["H", 1.0, 0.3333, 0.2388], ["O", 0.7831, 0.018, 0.8301], ["O", 0.9435, 0.4873, 0.9615], ["O", 0.8086, 0.5442, 0.6976], ["O", 0.0443, 0.3652, 0.6919], ["Ga", 0.06, 0.5659, 0.7702], ["O", 0.8028, 0.4985, 0.7542], ["Ga", 0.8394, 0.0118, 0.6077], ["Ba", 0.3063, 0.8575, 0.6418], ["O", 0.5091, 0.3822, 0.7814], ["O", 0.9885, 0.8973, 0.8128], ["O", 0.3102, 0.0366, 0.9275], ["O", 0.3254, 0.1616, 0.5923], ["O", 0.9602, 0.3238, 0.9149], ["O", 0.5457, 0.1634, 0.8023], ["Ga", 0.4379, 0.0568, 0.83], ["O", 0.1168, 0.033, 0.8815], ["Ga", 0.1515, 0.0031, 0.6063], ["Ga", 0.088, 0.9604, 0.6715], ["O", 0.4942, 0.5064, 0.5962], ["O", 0.7949, 0.4901, 0.6414], ["O", 0.3901, 0.7123, 0.8998], ["O", 0.0525, 0.0858, 0.6904], ["O", 0.0403, 0.7863, 0.7612], ["Ba", 0.7388, 0.1988, 0.8801], ["Ga", 0.1419, 0.9068, 0.9445], ["O", 0.6173, 0.776, 0.8644], ["O", 0.8281, 0.1675, 0.9622], ["Ga", 0.5798, 0.7867, 0.9], ["Ba", 0.4626, 0.2016, 0.6917], ["Ga", 0.6605, 0.5245, 0.7641], ["Ga", 0.0057, 0.2227, 0.7562], ["O", 0.0386, 0.3553, 0.6387], ["O", 0.8618, 0.1787, 0.5924], ["Ga", 0.0156, 0.3519, 0.6037], ["O", 0.9301, 0.795, 0.6617], ["O", 0.6408, 0.1669, 0.929], ["Ga", 0.9271, 0.6571, 0.7338], ["O", 0.6327, 0.6644, 0.9154], ["O", 0.4949, 0.0154, 0.5938], ["Ba", 0.3476, 0.5036, 0.7573], ["Ga", 0.3021, 0.7412, 0.8113], ["O", 0.6802, 0.8505, 0.9644], ["O", 0.3073, 0.3339, 0.8878], ["O", 0.0152, 0.1193, 0.784], ["O", 0.1931, 0.8087, 0.9665], ["O", 0.6577, 0.127, 0.6904], ["O", 0.1612, 0.2763, 0.7353], ["O", 0.516, 0.5236, 0.9648], ["Ba", 0.3673, 0.551, 0.8584], ["O", 0.2622, 0.0923, 0.7841], ["O", 0.4872, 0.2204, 0.9715], ["O", 0.2254, 0.9483, 0.691], ["O", 0.1803, 0.0501, 0.6405], ["Ga", 0.2577, 0.1862, 0.8643], ["O", 0.4157, 0.1755, 0.854], ["Ba", 0.0594, 0.1589, 0.9192], ["Ga", 0.8148, 0.4943, 0.6059], ["Ga", 0.4073, 0.5727, 0.6879], ["Ga", 0.1295, 0.0796, 0.8057], ["O", 0.8187, 0.6781, 0.9633], ["O", 0.6946, 0.8601, 0.5915], ["Ga", 0.6784, 0.0072, 0.946], ["Ga", 0.4924, 0.1704, 0.6064], ["O", 0.7696, 0.4444, 0.9233], ["O", 0.8293, 0.6513, 0.5921], ["O", 0.8416, 0.0983, 0.741], ["Ba", 0.749, 0.2091, 0.6467], ["Ga", 0.8951, 0.6053, 0.9396], ["Ga", 0.9473, 0.7439, 0.7926], ["O", 0.3266, 0.3747, 0.6861], ["O", 0.6593, 0.3273, 0.5923], ["O", 0.4374, 0.1291, 0.7409], ["O", 0.0558, 0.5943, 0.7334], ["O", 0.388, 0.6569, 0.717], ["O", 0.1854, 0.5872, 0.8345], ["O", 0.0383, 0.7529, 0.9223], ["O", 0.5312, 0.0025, 0.8545], ["O", 0.2838, 0.885, 0.8247], ["O", 0.7496, 0.6627, 0.7907], ["Ba", 0.2398, 0.8731, 0.8784], ["O", 0.4848, 0.7733, 0.8147], ["Ba", 0.8204, 0.3166, 0.7232], ["Ga", 0.9125, 0.6214, 0.6663], ["O", 0.5796, 0.5496, 0.7346], ["Ba", 0.1348, 0.0212, 0.7378], ["Ba", 0.5073, 0.3814, 0.9218], ["O", 0.1718, 0.3676, 0.5896], ["Ga", 0.446, 0.1903, 0.7745], ["O", 0.8572, 0.7765, 0.7233], ["Ba", 0.3068, 0.8218, 0.7287], ["Ba", 0.9872, 0.2731, 0.8211], ["Ga", 0.1214, 0.4934, 0.6645], ["Ba", 0.6848, 0.6964, 0.6293], ["O", 0.0209, 0.3801, 0.7729], ["O", 0.6, 0.6533, 0.6805], ["O", 0.9997, 0.7003, 0.8589], ["Ga", 0.6609, 0.6867, 0.9509], ["O", 0.9655, 0.4789, 0.5914], ["O", 0.7914, 0.9896, 0.6418], ["Ga", 0.7018, 0.6304, 0.7066], ["O", 0.0016, 0.0145, 0.5923], ["Ga", 0.6035, 0.8982, 0.8404], ["Ga", 0.4688, 0.088, 0.9462], ["Ga", 0.8329, 0.3217, 0.9384], ["Ba", 0.7552, 0.9084, 0.7827], ["Ba", 0.1887, 0.5989, 0.9318], ["O", 0.8686, 0.3922, 0.845], ["O", 0.1679, 0.855, 0.5949], ["Ba", 0.7711, 0.9628, 0.6941], ["O", 0.3151, 0.592, 0.6582], ["O", 0.0845, 0.637, 0.6634], ["Ga", 0.1432, 0.2757, 0.6983], ["O", 0.5076, 0.9639, 0.9638], ["O", 0.1787, 0.2084, 0.8331], ["O", 0.7093, 0.9646, 0.9124], ["O", 0.2525, 0.6763, 0.7771], ["O", 0.9756, 0.5949, 0.8019], ["Ba", 0.8896, 0.8503, 0.8604], ["Ga", 0.0103, 0.574, 0.8388], ["Ba", 0.6681, 0.4083, 0.8222], ["O", 0.0629, 0.0042, 0.9604], ["O", 0.2122, 0.4992, 0.9746], ["O", 0.4886, 0.159, 0.6416], ["Ba", 0.3046, 0.3487, 0.6297]]}, "structure_after_r2scan": {"lattice_angstrom": [[9.567, 5.524, 0.0], [-9.567, 5.524, 0.0], [0.0, 0.0, 50.448]], "sites_fractional": [["Ga", 0.9954, 0.5003, 0.5549], ["Ga", 0.1672, 0.8389, 0.5584], ["Ga", 0.9982, 0.0024, 0.555], ["Ga", 0.1691, 0.3374, 0.5548], ["Ga", 0.3342, 0.6661, 0.5502], ["Ga", 0.3334, 0.1694, 0.5551], ["Ga", 0.5031, 0.5039, 0.5608], ["Ga", 0.6698, 0.8354, 0.5565], ["Ga", 0.4989, 0.0021, 0.558], ["Ga", 0.665, 0.3334, 0.5553], ["Ga", 0.8321, 0.669, 0.5565], ["Ga", 0.8342, 0.1692, 0.5555], ["N", 0.1662, 0.6697, 0.5448], ["N", 0.3329, 0.0009, 0.5434], ["N", 0.1667, 0.1691, 0.5431], ["N", 0.3381, 0.5022, 0.5429], ["N", 0.5006, 0.8362, 0.5442], ["N", 0.4998, 0.337, 0.5439], ["N", 0.6654, 0.6677, 0.5438], ["N", 0.8339, 0.0038, 0.5426], ["N", 0.6666, 0.1667, 0.5436], ["N", 0.831, 0.501, 0.5428], ["N", 0.0006, 0.8354, 0.5437], ["N", 0.0001, 0.3365, 0.5427], ["Ga", 0.1652, 0.6677, 0.5046], ["Ga", 0.3333, 0.0, 0.5052], ["Ga", 0.1668, 0.1666, 0.5046], ["Ga", 0.3351, 0.4989, 0.5043], ["Ga", 0.5022, 0.836, 0.5047], ["Ga", 0.5, 0.3347, 0.5053], ["Ga", 0.6659, 0.6659, 0.5055], ["Ga", 0.8336, 0.0005, 0.5045], ["Ga", 0.6666, 0.1667, 0.505], ["Ga", 0.8322, 0.5002, 0.5045], ["Ga", 0.9998, 0.8332, 0.5052], ["Ga", 0.9996, 0.3332, 0.5044], ["N", 0.0, 0.5, 0.492], ["N", 0.1667, 0.8333, 0.492], ["N", 0.0, 0.0, 0.492], ["N", 0.1667, 0.3333, 0.492], ["N", 0.3333, 0.6667, 0.492], ["N", 0.3333, 0.1667, 0.492], ["N", 0.5, 0.5, 0.492], ["N", 0.6667, 0.8333, 0.492], ["N", 0.5, 0.0, 0.492], ["N", 0.6667, 0.3333, 0.492], ["N", 0.8333, 0.6667, 0.492], ["N", 0.8333, 0.1667, 0.492], ["Ga", 0.0, 0.5, 0.4532], ["Ga", 0.1667, 0.8333, 0.4532], ["Ga", 0.0, 0.0, 0.4532], ["Ga", 0.1667, 0.3333, 0.4532], ["Ga", 0.3333, 0.6667, 0.4532], ["Ga", 0.3333, 0.1667, 0.4532], ["Ga", 0.5, 0.5, 0.4532], ["Ga", 0.6667, 0.8333, 0.4532], ["Ga", 0.5, 0.0, 0.4532], ["Ga", 0.6667, 0.3333, 0.4532], ["Ga", 0.8333, 0.6667, 0.4532], ["Ga", 0.8333, 0.1667, 0.4532], ["N", 0.1667, 0.6667, 0.4405], ["N", 0.3333, 1.0, 0.4405], ["N", 0.1667, 0.1667, 0.4405], ["N", 0.3333, 0.5, 0.4405], ["N", 0.5, 0.8333, 0.4405], ["N", 0.5, 0.3333, 0.4405], ["N", 0.6667, 0.6667, 0.4405], ["N", 0.8333, 1.0, 0.4405], ["N", 0.6667, 0.1667, 0.4405], ["N", 0.8333, 0.5, 0.4405], ["N", 0.0, 0.8333, 0.4405], ["N", 1.0, 0.3333, 0.4405], ["Ga", 0.1667, 0.6667, 0.4017], ["Ga", 0.3333, 1.0, 0.4017], ["Ga", 0.1667, 0.1667, 0.4017], ["Ga", 0.3333, 0.5, 0.4017], ["Ga", 0.5, 0.8333, 0.4017], ["Ga", 0.5, 0.3333, 0.4017], ["Ga", 0.6667, 0.6667, 0.4017], ["Ga", 0.8333, 1.0, 0.4017], ["Ga", 0.6667, 0.1667, 0.4017], ["Ga", 0.8333, 0.5, 0.4017], ["Ga", 0.0, 0.8333, 0.4017], ["Ga", 1.0, 0.3333, 0.4017], ["N", 0.0, 0.5, 0.389], ["N", 0.1667, 0.8333, 0.389], ["N", 0.0, 0.0, 0.389], ["N", 0.1667, 0.3333, 0.389], ["N", 0.3333, 0.6667, 0.389], ["N", 0.3333, 0.1667, 0.389], ["N", 0.5, 0.5, 0.389], ["N", 0.6667, 0.8333, 0.389], ["N", 0.5, 0.0, 0.389], ["N", 0.6667, 0.3333, 0.389], ["N", 0.8333, 0.6667, 0.389], ["N", 0.8333, 0.1667, 0.389], ["Ga", 0.0, 0.5, 0.3502], ["Ga", 0.1667, 0.8333, 0.3502], ["Ga", 0.0, 0.0, 0.3502], ["Ga", 0.1667, 0.3333, 0.3502], ["Ga", 0.3333, 0.6667, 0.3502], ["Ga", 0.3333, 0.1667, 0.3502], ["Ga", 0.5, 0.5, 0.3502], ["Ga", 0.6667, 0.8333, 0.3502], ["Ga", 0.5, 0.0, 0.3502], ["Ga", 0.6667, 0.3333, 0.3502], ["Ga", 0.8333, 0.6667, 0.3502], ["Ga", 0.8333, 0.1667, 0.3502], ["N", 0.1667, 0.6667, 0.3376], ["N", 0.3333, 1.0, 0.3376], ["N", 0.1667, 0.1667, 0.3376], ["N", 0.3333, 0.5, 0.3376], ["N", 0.5, 0.8333, 0.3376], ["N", 0.5, 0.3333, 0.3376], ["N", 0.6667, 0.6667, 0.3376], ["N", 0.8333, 1.0, 0.3376], ["N", 0.6667, 0.1667, 0.3376], ["N", 0.8333, 0.5, 0.3376], ["N", 0.0, 0.8333, 0.3376], ["N", 1.0, 0.3333, 0.3376], ["H", 0.3333, 1.0, 0.3173], ["H", 0.1667, 0.1667, 0.3173], ["H", 0.3333, 0.5, 0.3173], ["H", 0.5, 0.8333, 0.3173], ["H", 0.6667, 0.6667, 0.3173], ["H", 0.6667, 0.1667, 0.3173], ["H", 0.8333, 0.5, 0.3173], ["H", 0.0, 0.8333, 0.3173], ["H", 1.0, 0.3333, 0.3173], ["Ga", 0.9957, 0.4953, 0.9974], ["Ga", 0.1691, 0.8268, 0.0013], ["Ga", 0.0117, 0.9994, 0.9963], ["Ga", 0.1752, 0.354, 0.0001], ["Ga", 0.3178, 0.6435, 0.0008], ["Ga", 0.3492, 0.1736, 0.0001], ["Ga", 0.5037, 0.5039, 0.0012], ["Ga", 0.6681, 0.8353, 0.0013], ["Ga", 0.4956, 0.988, 0.0005], ["Ga", 0.6493, 0.3202, 0.0012], ["Ga", 0.8324, 0.6654, 0.0004], ["Ga", 0.8346, 0.1649, 0.9992], ["N", 0.1594, 0.6568, 0.0137], ["N", 0.3348, 0.9997, 0.0128], ["N", 0.1752, 0.1756, 0.009], ["N", 0.3425, 0.499, 0.0162], ["N", 0.4917, 0.8203, 0.0124], ["N", 0.5014, 0.3401, 0.0153], ["N", 0.6711, 0.6711, 0.0134], ["N", 0.8422, 0.0016, 0.0114], ["N", 0.6639, 0.1601, 0.0121], ["N", 0.8247, 0.4922, 0.0113], ["N", 0.0021, 0.832, 0.0122], ["N", 0.997, 0.3314, 0.0121], ["Ga", 0.1654, 0.6648, 0.0517], ["Ga", 0.3336, 0.0002, 0.0515], ["Ga", 0.168, 0.1686, 0.0499], ["Ga", 0.3348, 0.5, 0.0531], ["Ga", 0.4982, 0.8307, 0.0513], ["Ga", 0.5001, 0.3348, 0.0527], ["Ga", 0.667, 0.6669, 0.0517], ["Ga", 0.8358, 0.0008, 0.0506], ["Ga", 0.6667, 0.166, 0.0513], ["Ga", 0.8325, 0.4991, 0.0507], ["Ga", 1.0, 0.8337, 0.051], ["Ga", 0.9996, 0.3337, 0.0509], ["N", 0.0, 0.5, 0.0642], ["N", 0.1667, 0.8333, 0.0642], ["N", 0.0, 0.0, 0.0642], ["N", 0.1667, 0.3333, 0.0642], ["N", 0.3333, 0.6667, 0.0642], ["N", 0.3333, 0.1667, 0.0642], ["N", 0.5, 0.5, 0.0642], ["N", 0.6667, 0.8333, 0.0642], ["N", 0.5, 0.0, 0.0642], ["N", 0.6667, 0.3333, 0.0642], ["N", 0.8333, 0.6667, 0.0642], ["N", 0.8333, 0.1667, 0.0642], ["Ga", 0.0, 0.5, 0.103], ["Ga", 0.1667, 0.8333, 0.103], ["Ga", 0.0, 0.0, 0.103], ["Ga", 0.1667, 0.3333, 0.103], ["Ga", 0.3333, 0.6667, 0.103], ["Ga", 0.3333, 0.1667, 0.103], ["Ga", 0.5, 0.5, 0.103], ["Ga", 0.6667, 0.8333, 0.103], ["Ga", 0.5, 0.0, 0.103], ["Ga", 0.6667, 0.3333, 0.103], ["Ga", 0.8333, 0.6667, 0.103], ["Ga", 0.8333, 0.1667, 0.103], ["N", 0.1667, 0.6667, 0.1157], ["N", 0.3333, 1.0, 0.1157], ["N", 0.1667, 0.1667, 0.1157], ["N", 0.3333, 0.5, 0.1157], ["N", 0.5, 0.8333, 0.1157], ["N", 0.5, 0.3333, 0.1157], ["N", 0.6667, 0.6667, 0.1157], ["N", 0.8333, 1.0, 0.1157], ["N", 0.6667, 0.1667, 0.1157], ["N", 0.8333, 0.5, 0.1157], ["N", 0.0, 0.8333, 0.1157], ["N", 1.0, 0.3333, 0.1157], ["Ga", 0.1667, 0.6667, 0.1544], ["Ga", 0.3333, 1.0, 0.1544], ["Ga", 0.1667, 0.1667, 0.1544], ["Ga", 0.3333, 0.5, 0.1544], ["Ga", 0.5, 0.8333, 0.1544], ["Ga", 0.5, 0.3333, 0.1544], ["Ga", 0.6667, 0.6667, 0.1544], ["Ga", 0.8333, 1.0, 0.1544], ["Ga", 0.6667, 0.1667, 0.1544], ["Ga", 0.8333, 0.5, 0.1544], ["Ga", 0.0, 0.8333, 0.1544], ["Ga", 1.0, 0.3333, 0.1544], ["N", 0.0, 0.5, 0.1671], ["N", 0.1667, 0.8333, 0.1671], ["N", 0.0, 0.0, 0.1671], ["N", 0.1667, 0.3333, 0.1671], ["N", 0.3333, 0.6667, 0.1671], ["N", 0.3333, 0.1667, 0.1671], ["N", 0.5, 0.5, 0.1671], ["N", 0.6667, 0.8333, 0.1671], ["N", 0.5, 0.0, 0.1671], ["N", 0.6667, 0.3333, 0.1671], ["N", 0.8333, 0.6667, 0.1671], ["N", 0.8333, 0.1667, 0.1671], ["Ga", 0.0, 0.5, 0.2059], ["Ga", 0.1667, 0.8333, 0.2059], ["Ga", 0.0, 0.0, 0.2059], ["Ga", 0.1667, 0.3333, 0.2059], ["Ga", 0.3333, 0.6667, 0.2059], ["Ga", 0.3333, 0.1667, 0.2059], ["Ga", 0.5, 0.5, 0.2059], ["Ga", 0.6667, 0.8333, 0.2059], ["Ga", 0.5, 0.0, 0.2059], ["Ga", 0.6667, 0.3333, 0.2059], ["Ga", 0.8333, 0.6667, 0.2059], ["Ga", 0.8333, 0.1667, 0.2059], ["N", 0.1667, 0.6667, 0.2186], ["N", 0.3333, 1.0, 0.2186], ["N", 0.1667, 0.1667, 0.2186], ["N", 0.3333, 0.5, 0.2186], ["N", 0.5, 0.8333, 0.2186], ["N", 0.5, 0.3333, 0.2186], ["N", 0.6667, 0.6667, 0.2186], ["N", 0.8333, 1.0, 0.2186], ["N", 0.6667, 0.1667, 0.2186], ["N", 0.8333, 0.5, 0.2186], ["N", 0.0, 0.8333, 0.2186], ["N", 1.0, 0.3333, 0.2186], ["H", 0.3333, 1.0, 0.2388], ["H", 0.1667, 0.1667, 0.2388], ["H", 0.3333, 0.5, 0.2388], ["H", 0.5, 0.8333, 0.2388], ["H", 0.6667, 0.6667, 0.2388], ["H", 0.6667, 0.1667, 0.2388], ["H", 0.8333, 0.5, 0.2388], ["H", 0.0, 0.8333, 0.2388], ["H", 1.0, 0.3333, 0.2388], ["O", 0.7768, 0.0076, 0.83], ["O", 0.9381, 0.4823, 0.9616], ["O", 0.8076, 0.5417, 0.6978], ["O", 0.0516, 0.3655, 0.6926], ["Ga", 0.0563, 0.5592, 0.7702], ["O", 0.7993, 0.4916, 0.7538], ["Ga", 0.841, 0.0118, 0.6078], ["Ba", 0.3026, 0.8556, 0.6427], ["O", 0.5043, 0.371, 0.7809], ["O", 0.9794, 0.8875, 0.8133], ["O", 0.3065, 0.0334, 0.9277], ["O", 0.3264, 0.162, 0.5923], ["O", 0.9565, 0.3186, 0.9149], ["O", 0.5409, 0.1545, 0.8027], ["Ga", 0.4313, 0.0474, 0.8301], ["O", 0.1089, 0.0243, 0.8822], ["Ga", 0.1526, 0.0036, 0.6063], ["Ga", 0.0911, 0.9602, 0.6715], ["O", 0.4955, 0.5091, 0.596], ["O", 0.7956, 0.4911, 0.6416], ["O", 0.3844, 0.709, 0.9001], ["O", 0.0576, 0.0851, 0.6908], ["O", 0.0315, 0.782, 0.7619], ["Ba", 0.7331, 0.1886, 0.8796], ["Ga", 0.1385, 0.9025, 0.9443], ["O", 0.6103, 0.7661, 0.8646], ["O", 0.8243, 0.1639, 0.9623], ["Ga", 0.574, 0.7807, 0.9], ["Ba", 0.4636, 0.198, 0.6926], ["Ga", 0.6556, 0.5146, 0.7641], ["Ga", 0.0054, 0.2164, 0.7561], ["O", 0.0394, 0.3543, 0.6391], ["O", 0.8634, 0.179, 0.5926], ["Ga", 0.0172, 0.3515, 0.6043], ["O", 0.9328, 0.7948, 0.6618], ["O", 0.6375, 0.162, 0.9289], ["Ga", 0.9229, 0.6539, 0.7343], ["O", 0.6262, 0.6577, 0.9155], ["O", 0.4959, 0.0164, 0.5938], ["Ba", 0.3465, 0.5016, 0.7574], ["Ga", 0.2953, 0.7305, 0.8116], ["O", 0.6758, 0.8462, 0.9643], ["O", 0.3019, 0.3259, 0.8881], ["O", 0.0118, 0.1114, 0.7839], ["O", 0.1893, 0.8051, 0.9665], ["O", 0.6602, 0.126, 0.6902], ["O", 0.1636, 0.2714, 0.7358], ["O", 0.5106, 0.5191, 0.965], ["Ba", 0.3603, 0.5434, 0.8586], ["O", 0.2575, 0.083, 0.7859], ["O", 0.4859, 0.2181, 0.9714], ["O", 0.2289, 0.9453, 0.69], ["O", 0.1801, 0.0503, 0.6404], ["Ga", 0.2491, 0.1771, 0.8647], ["O", 0.405, 0.1636, 0.8542], ["Ba", 0.0506, 0.1486, 0.919], ["Ga", 0.8167, 0.495, 0.6062], ["Ga", 0.4099, 0.5728, 0.688], ["Ga", 0.1213, 0.0699, 0.8065], ["O", 0.8127, 0.6727, 0.9634], ["O", 0.6949, 0.861, 0.5917], ["Ga", 0.6749, 0.0038, 0.9458], ["Ga", 0.493, 0.1705, 0.6066], ["O", 0.7655, 0.4402, 0.9231], ["O", 0.8302, 0.6511, 0.5922], ["O", 0.8414, 0.0939, 0.7408], ["Ba", 0.7484, 0.2075, 0.6467], ["Ga", 0.8896, 0.6008, 0.9396], ["Ga", 0.9398, 0.7336, 0.7934], ["O", 0.3317, 0.3746, 0.6863], ["O", 0.6603, 0.328, 0.5926], ["O", 0.4255, 0.1142, 0.7414], ["O", 0.0539, 0.5933, 0.7337], ["O", 0.3893, 0.6556, 0.7172], ["O", 0.1774, 0.5755, 0.8346], ["O", 0.0327, 0.7487, 0.9223], ["O", 0.5251, 0.9924, 0.8545], ["O", 0.2776, 0.8746, 0.8251], ["O", 0.7417, 0.6493, 0.7915], ["Ba", 0.2344, 0.865, 0.8782], ["O", 0.4767, 0.7597, 0.8152], ["Ba", 0.8273, 0.3164, 0.7226], ["Ga", 0.9134, 0.6206, 0.6668], ["O", 0.5781, 0.546, 0.7348], ["Ba", 0.1367, 0.0172, 0.7386], ["Ba", 0.5001, 0.3751, 0.9215], ["O", 0.1736, 0.368, 0.59], ["Ga", 0.4393, 0.1786, 0.775], ["O", 0.8552, 0.7741, 0.7233], ["Ba", 0.3026, 0.8165, 0.7286], ["Ba", 0.9766, 0.2643, 0.8204], ["Ga", 0.1241, 0.4921, 0.665], ["Ba", 0.6869, 0.6967, 0.6298], ["O", 0.0179, 0.3738, 0.7723], ["O", 0.6021, 0.6543, 0.6805], ["O", 0.992, 0.6896, 0.8591], ["Ga", 0.6551, 0.6816, 0.9508], ["O", 0.9673, 0.4789, 0.5917], ["O", 0.7961, 0.9904, 0.6419], ["Ga", 0.7002, 0.6272, 0.7068], ["O", 0.0024, 0.0142, 0.5921], ["Ga", 0.5971, 0.888, 0.8402], ["Ga", 0.4659, 0.0847, 0.9461], ["Ga", 0.8284, 0.3176, 0.938], ["Ba", 0.755, 0.8993, 0.7823], ["Ba", 0.1797, 0.5874, 0.9307], ["O", 0.8584, 0.3827, 0.8449], ["O", 0.1681, 0.8554, 0.5947], ["Ba", 0.7772, 0.9606, 0.6943], ["O", 0.3172, 0.591, 0.6584], ["O", 0.0845, 0.6338, 0.664], ["Ga", 0.1492, 0.2746, 0.6988], ["O", 0.5047, 0.9614, 0.964], ["O", 0.1667, 0.1981, 0.834], ["O", 0.7047, 0.9583, 0.9124], ["O", 0.2483, 0.6694, 0.7772], ["O", 0.9717, 0.5864, 0.8019], ["Ba", 0.8824, 0.8404, 0.8606], ["Ga", 0.0025, 0.5635, 0.8389], ["Ba", 0.6575, 0.4012, 0.8227], ["O", 0.061, 0.0011, 0.9606], ["O", 0.2112, 0.4982, 0.9742], ["O", 0.4887, 0.1611, 0.6417], ["Ba", 0.3096, 0.3492, 0.6302]]}, "definitions": "The barrier for holes is the channel's valence edge less the insulator's, and that for electrons is the insulator's conduction edge less the channel's. By our own rule, the glass's valence edge passes over one filled level for every 20 anions, which in oxides usually puts it 0.2 to 0.7 eV under the highest, and with nitrogen can put it further. Its conduction edge passes over up to as many empty levels that are spread over fewer than ten atoms.", "run_times": ["r²SCAN and HSE06 on the channel's crystal (4 atoms): 11 s on 16 vCPUs (Intel Xeon).", "melt, quench and vibrations of the glass with PET-MAD, 6 runs (108 atoms): 1,372 to 1,955 s each on 4 vCPUs (AMD EPYC).", "r²SCAN relaxation of the glass in the DFT code, 6 runs (108 atoms): 368 to 705 s each on 16 vCPUs (Intel Xeon).", "levels of the glass in the DFT code, once with HSE06 and twice with dielectric-dependent PBE0, 6 runs (108 atoms): 578 to 1,204 s each on 16 vCPUs (Intel Xeon).", "melt and quench of the insulator on the channel with PET-MAD, 10 runs (292 atoms): 1,110 to 1,797 s each on 16 vCPUs (AMD EPYC, Intel Xeon).", "r²SCAN relaxation of the stack in the DFT code, 10 runs (382 atoms): 435 to 1,446 s each on 16 vCPUs (Intel Xeon)."]}